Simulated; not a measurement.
{"formula": "IrI2Br", "space_group": "C2/m", "property": "refractive index and optical absorption", "method": {"name": "r²SCAN+rVV10 by independent particles, moved to HSE06's gap, without excitons, local fields, phonons or spin–orbit coupling", "program": "dft", "known_error": "In our tests on 54 crystals with direct gaps over 1.2 eV, it missed the refractive index measured below the gap by 3% on average, while Abbe numbers were about a quarter too high, and absorption near the edge was often only half the measured."}, "notes": ["Local fields would lower the index and the absorption most for light polarised perpendicular to its layers. In our tests on four layered semiconductors, that index less the one within the layers was 0.2 to 0.6 too high, so a large birefringence may be half the real one, and a small one many times too small or of the wrong sign. If p, d or f levels of Ir and I form a band edge, spin–orbit coupling mixes them, which can brighten a weak or forbidden transition, though not one that parity forbids, and can shrink the spread between polarisations.", "The onsets share the error of HSE06's gap. In our tests on nine compounds of Pd, Pt or Ir without moments, none an oxide, fluoride or chloride, HSE06 missed the measured gap by 0.3 eV on average, either way.", "Coordinates of k are in the reciprocal axes of the conventional cell.", "The remaining notes are on the crystal's structure and ground state.", "In our tests on compounds of Rh, Ir, Pd, Pt or Au with oxygen or a halogen, the gap in r²SCAN+rVV10 was typically 30 to 50% narrower than HSE06's, which may itself be too wide."], "caution": "Some of these results are doubtful; see the notes after them.", "values": {"refractive_index_at_long_wavelengths": 2.55, "electronic_permittivity": 6.51, "refractive_index_at_589_nm": 2.81, "refractive_index_at_589_nm_by_polarisation": {"at 36° from c": 2.58, "along b": 2.85, "at 18° from a": 2.97}, "birefringence_at_long_wavelengths": 0.281, "birefringence_at_589_nm": 0.388, "abbe_number": null, "onset_of_direct_absorption_at_1_per_μm_eV": 2.5, "onset_above_band_gap_eV": 0.28, "onset_of_direct_absorption_at_10_per_μm_eV": 2.84, "direct_absorption_at_589_nm_per_μm": 0, "efficiency_of_an_ideal_solar_cell_0.5_μm_thick_by_direct_absorption_percent": 10.7}, "structure": {"cell": {"a": 6.757, "b": 11.421, "c": 6.744, "beta": 108.28}, "sites": [["Ir", "4g", 0, 0.1641, 0], ["I", "8j", 0.2455, 0.3255, 0.2317], ["Br", "4i", 0.21, 0, 0.2211]], "relaxed_in": "r²SCAN+rVV10", "starting_structure": "a calculated one from the Open Quantum Materials Database"}, "ground_state": {"method": "r²SCAN+rVV10", "program": "dft", "energy_above_hull_meV_per_atom": 7, "magnetic_order": "none"}, "notes_on_the_results": {"notes": ["Every transition is moved up by 0.89 eV, which makes the least direct gap 2.36 eV, as in HSE06. The band gap in HSE06 is 2.22 eV, and without phonons nothing is absorbed between the two.", "The transition across r²SCAN+rVV10's least direct gap, at a point near k = (0.07, 1, 0.41), is forbidden or nearly so: its Kane energy 2|p|²/m is under 0.01 eV. The first transition at that point whose mean Kane energy is 1 eV or more lies 1.62 eV higher.", "Some polarisation reaches 1 per μm at 2.46 eV, and at 2.67 eV all of them do, a spread of 0.22 eV. The first polarisation lies along b and the last at 35° from a, 90° apart.", "Up to 9 eV, the mean ε₂, smoothed by 0.1 eV, has peaks of 7.6 at 4.4 eV and 6.6 at 7.6 eV.", "The mean index rises by 0.3202 from 656 to 486 nm, for an Abbe number of 5.6, which doesn't count, since the crystal absorbs at or near those wavelengths.", "Sunlight (AM1.5G) offers 10.3 mA/cm² above the band gap of 2.22 eV, of which a film 500 nm thick on a mirror, with no reflection at its front, absorbs 6.1 by direct transitions. With only the radiative loss of a perfect absorber with that gap, a film's efficiency would be 10.7%.", "Spin–orbit coupling, which is left out, narrows the least direct gap by 0.07 eV, and may move the onsets by as much."]}, "run_times": {"this_property": ["HSE06 single point with band energies (8 atoms, 4×4×4 k-mesh, bands at 4 k-points): 49 s on 16 vCPUs (Intel Xeon).", "r²SCAN+rVV10 single point with independent-particle optics (8 atoms, 84 k-points, 112 bands, k·p interpolation between the k-points): 89 s on 4 vCPUs (Intel Xeon).", "r²SCAN+rVV10 single point with independent-particle optics (8 atoms, 84 k-points, 1 k-point for the optics, 24 empty bands): 46 s on 4 vCPUs (Intel Xeon).", "Together these used 22 vCPU-minutes."]}}